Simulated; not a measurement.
{"formula": "Co2N", "space_group": "Pnnm", "property": "magnetic ordering temperature, exchange couplings and magnons", "method": {"name": "r²SCAN linear response, with a classical Monte Carlo", "program": "The DFT code and UppASD 6.0.2"}, "notes": ["The spins are turned slightly, with all the electrons free to relax, and the energy is mapped on E = −Σ J e·e over pairs of unit vectors, so a positive J favours parallel spins.", "The model leaves out anisotropy, which can hold a collinear order against a small gain.", "The Curie–Weiss temperature is much rougher than an ordering temperature, and can have the wrong sign where couplings compete.", "A coupling's neighbours are the number of such pairs that an atom of its first site has, on average.", "The remaining notes are on the crystal's structure and ground state.", "r²SCAN can give a metal moments that are too large, or that the real one lacks, and can choose the wrong order.", "r²SCAN puts the magnetic metals Cr, Fe and Co too low in energy beside many of their compounds, so this crystal's energy above the hull may be too high."], "caution": "Some of these results are doubtful; see the notes after them.", "structure": {"cell": {"a": 4.297, "b": 4.576, "c": 2.796}, "sites": [["Co", "4g", 0.2603, 0.3274, 0], ["N", "2a", 0, 0, 0]], "relaxed_in": "r²SCAN", "starting_structure": "a measured one from the Crystallography Open Database"}, "values": {"neel_temperature_K": null, "mean_field_temperature_K": null, "curie_weiss_temperature_K": -701, "model_keeps_the_order": false, "magnon_bandwidth_meV": null, "mean_spins_with_what_they_induce_μB": {"Co": 1.07}, "chief_couplings": [{"pair": "Co–Co", "distance_Å": 2.6, "neighbours": 1, "spins": "opposed", "J_meV": -33.8}, {"pair": "Co–Co", "distance_Å": 2.66, "neighbours": 2, "spins": "opposed", "J_meV": -10.0}, {"pair": "Co–Co", "distance_Å": 2.66, "neighbours": 2, "spins": "parallel", "J_meV": 0.2}, {"pair": "Co–Co", "distance_Å": 2.68, "neighbours": 2, "spins": "opposed", "J_meV": -11.8}, {"pair": "Co–Co", "distance_Å": 2.68, "neighbours": 2, "spins": "parallel", "J_meV": 8.8}, {"pair": "Co–Co", "distance_Å": 2.74, "neighbours": 1, "spins": "parallel", "J_meV": 10.3}, {"pair": "Co–Co", "distance_Å": 2.8, "neighbours": 2, "spins": "opposed", "J_meV": -11.5}, {"pair": "Co–Co", "distance_Å": 3.64, "neighbours": 1, "spins": "parallel", "J_meV": 2.3}, {"pair": "Co–Co", "distance_Å": 3.74, "neighbours": 1, "spins": "opposed", "J_meV": -13.0}, {"pair": "Co–Co", "distance_Å": 3.82, "neighbours": 2, "spins": "parallel", "J_meV": -10.3}, {"pair": "Co–Co", "distance_Å": 4.77, "neighbours": 8, "spins": "half opposed", "J_meV": {"from": -4.4, "to": -1.5}}]}, "ground_state": {"method": "r²SCAN", "program": "dft", "energy_above_hull_meV_per_atom": 197, "magnetic_order": "antiferromagnetic"}, "notes_on_the_results": {"notes": ["The state that began with all its spins parallel has moments of quite other sizes, and lies 28 meV per spin above this order in r²SCAN, which is far less than in the model. So its spins don't follow the model, and none of these values can be relied on.", "In this calculation it is a metal.", "All of one atom's couplings add up to: Co +124 meV. In such a sum each counts as positive where it favours this order. The model fades them out between 12 and 24 Å, and each sum is of the faded ones, though the chief couplings are given whole. Pairs that the crystal's symmetry relates have different couplings in this order, which no Heisenberg model on a rigid lattice would give. The couplings are therefore averaged for all but the magnons, and then add up to: Co +56.4 meV. In the model, parallel spins lie 119 meV per spin above this order, with the structure held.", "Cooled in UppASD, the model ends in a spiral or canted state, 6.9 meV per spin below this order. That gain is 19.7% of the cooled state's energy. In that state the Co–Co pairs at 2.80 Å that are opposed in this order have a mean cosine of 0.00, and the Co–Co pairs at 3.82 Å that are parallel in this order have a mean cosine of 0.00.", "In a classical Monte Carlo (UppASD) the cooled state orders at 151 K, against 272 K in mean field. Since that state isn't the collinear order that was calculated, neither of its temperatures is given as a value. Couplings from small turns may not hold so far from the calculated order, so they suggest only that turning some spins would lower it. Moments this small change their size as they turn, which the model leaves out, so the temperatures may be wrong by a factor of two or more.", "The response is on a k-mesh of 864 points, with a smearing of 0.1 eV. The DFT code warned that this smearing is too wide for a gap on that mesh, so the couplings may be far from those at 0 K.", "A metal's distant couplings converge slowly. In our test on 142 metals of up to 16 atoms, by the force theorem, a k-mesh 1.5 times as fine, with the couplings faded out by 36 Å, changed the mean-field temperature by a median 1%. It changed those stiffnesses and magnon speeds that we would give as values by a median 3%, and one in ten by over 14%, and it reversed the order's stability against small turns in 9 of the metals.", "The remaining notes are on the crystal's structure and ground state.", "In its magnetic order, a distortion shifts atoms by up to 0.01 Å, which is averaged out in the structure that is given."]}, "run_times": {"this_property": ["r²SCAN single point (12 atoms, 189 k-points, spin-polarised, light settings): 26 s on 4 vCPUs (AMD EPYC).", "r²SCAN single point with exchange couplings (12 atoms, 864 k-points, spin-polarised): 21 min on 16 vCPUs (Intel Xeon).", "UppASD, classical Heisenberg Monte Carlo temperature scan with the model's ground state and spin waves (8 spins and 16,864 couplings per cell, supercells of some thousands of spins): 13 min on 4 vCPUs (Intel Xeon).", "Together these used 6.5 vCPU-hours."]}}